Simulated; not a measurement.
{"reaction": "[La(C₄H₅O₆)(H₂O)₈]²⁺ ⇌ [La(C₄H₄O₆)(H₂O)₇]⁺ + H₂O + H⁺", "what": "Loss of a proton from La(III) with 1 × L-tartrate, at a net charge of +2", "ligand": {"name": "L-tartrate", "as_a_neutral_molecule": "C₄H₆O₆", "SMILES_without_its_movable_protons,_and_with_its_donors_numbered": "[O-:2]C(=[O:3])[C@H]([O-:1])[C@@H]([O-:6])C([O-:4])=[O:5]"}, "about": "An equilibrium in water at 25 °C and infinite dilution, of the sort that decides what wet etches, cleans and polishes dissolve and keep in solution. A complex here has one central atom, and is given in its lowest form found, with whatever number of bound waters that has. Ions and ligands are crossed to fill series, so many of these species would really precipitate, polymerise or react further, or form too slowly to be seen, and none of that is considered.", "series": ["Loss of a proton from M(III) with 1 × L-tartrate, at a net charge of +2", "Loss of a proton from La(III) with 1 × L, at a net charge of +2", "Loss of a proton from La(III) with n × L-tartrate, at a net charge of +4 − 2n", "Loss of a proton from La(III) with 1 × L-tartrate, at a net charge of q"], "method": {"solvent": "There are two models of the water, both inside a continuum. The fuller one gives each solute 12 explicit outer waters, beyond any that are bound to its centre. The other has no outer waters. The continuum has no hydrogen bonds, and hydrates small or highly charged ions too weakly, so without outer waters a reaction that neutralises charge is often too favourable by many powers of ten.", "structures": "The learned potential OrbMol-v2, with a cheap continuum and corrections from DFT, searched the number of bound waters, the donors, the protons' places, the shape and the conformation. The lowest forms were then relaxed in B3LYP-D4 by PySCF, in C-PCM water with SMD's radii, with def2-SVP on H to F, def2-TZVP on heavier atoms (less the main groups' f functions), and diffuse functions on N, chalcogens and halogens. They were ranked by their free energy in ωB97M-V, the main method, less 8 kJ/mol for each bound water, which is our estimate of its gain from outer waters. The lowest was given outer waters, as were any close second and any likely form with one or two more bound waters, which may last only among outer ones. The lowest of those was then taken, by that method and the potential's vibrations, or by DFT's own where those were in doubt. It's used in every method. The model with no outer waters uses the form from which that cluster was begun, which needn't be its own lowest. Except under its clusters, a species is described below as it is with no outer waters.", "outer_waters": "The learned potential searched about 250 arrangements of the outer waters on that form, and B3LYP-D4 relaxed the whole of the likeliest cluster in which the solute keeps its protons and ligands. Its vibrations are from one-sided differences of DFT's forces, less the potential's estimate of their anharmonic error. A solute X has the chemical potential of X(H₂O)₁₂, less that of (H₂O)₁₂ at a twelfth of the liquid's concentration. One minimum so stands for the liquid's many arrangements. Bound waters may come off as it relaxes, which leaves more than 12 outer ones, and those further ones are subtracted at water's own chemical potential. The solute's conformation isn't searched again among the waters, so it may keep an inner hydrogen bond that they would really open. A free ligand, or an ion with only water's ligands, usually has the mean of two or three independent searches. Any CCSD(T) value with outer waters is ωB97M-V's, plus what CCSD(T) changes in the reaction without them, in which each proton is for this counted as H₃O⁺ less H₂O. There is none if a species has another form among the waters.", "free_energies": "All methods share the terms for nuclear motion: a rigid rotor with B3LYP-D4's unscaled harmonic vibrations, from differences of its forces, with Grimme's free-rotor entropy for modes under about 100 cm⁻¹. Small imaginary wavenumbers, which waters' nearly free turns often give, count as real. The terms include the spin's multiplicity and the symmetry number, which for a complex and its clusters is that of its donors on the nearest ideal polyhedron, halved if it's chiral and its ligand isn't. A linear complex has the whole molecule's, if that is larger. Other forms, conformers and orbital degeneracy aren't counted. Solutes are at 1 mol/L, and water is the pure liquid.", "stand_ins": "So it searched again, with a closed-shell element standing in for the centre, for the forms and outer waters of [La(C₄H₅O₆)(H₂O)₇]²⁺, and for the forms and outer waters of [La(C₄H₄O₆)(H₂O)₇]⁺. DFT relaxed both results with the real element, and the second was taken if it was clearly lower or a new form.", "energies": "Final energies are single points by PySCF, in the def2-TZVPD basis with density fitting, in SMD's continuum of water at 25 °C, with SMD18's radii for Br and I and at least 2 Å for each metal. Elements past Kr have def2's scalar-relativistic core potentials, and there is no other relativity, no spin–orbit coupling and no counterpoise correction. The second continuum is C-PCM, with 1.2 times the van der Waals radii (1.32 Å for H, and at least 2.4 Å for metals) and no surface tensions. The values in a vacuum are on the same structures. There most ions with two or more negative charges don't bind their last electrons, which only the basis holds in.", "water": "With outer waters, a water molecule's chemical potential is the step from (H₂O)₁₂ to (H₂O)₁₃, by the means of about 16 searches of each. Without them, it's that of one molecule in the continuum, at 55.34 mol/L.", "protons": "With outer waters, the proton's chemical potential is calculated, as the step from (H₂O)₁₂ to H⁺(H₂O)₁₂. Without them it isn't calculated: its hydration free energy is −1112.5 kJ/mol, which Tissandier and colleagues derived from measurements (as given by Kelly, Cramer and Truhlar, J. Phys. Chem. B 111, 408).", "properties": "Charges, spins and Wiberg's bond orders are of ωB97M-V's orbitals in SMD, in intrinsic atomic orbitals that are built on the free atoms' Hartree–Fock orbitals. The frontier levels are that calculation's too, where the lowest empty one is often a diffuse state, and the dipole is about the centre of mass.", "tests": "Of 464 species that were searched again with twice the starts, 13 came out over 14 kJ/mol lower with outer waters, which is 2.5 powers of ten in a constant, and 13 as much higher. The largest fall was 25 kJ/mol. Of 925 searches of outer waters on ions that had several, 1 ended over 25 kJ/mol above their middle one, or the lower of two. Such a stray is left out, but wouldn't be noticed in a complex with a ligand, which nearly always has only one. In 189 reactions with no outer waters, ωB97M-V/def2-QZVPPD was 2.9 kJ/mol from the main method on average (4.2% of their free energies' mean size). In 189 reactions with no outer waters, ωB97M-V by Psi4 was 0.9 kJ/mol from the main method on average (1.3% of their free energies' mean size).", "runs": "The runs below include those on rival forms, whose warnings needn't apply to the forms that are used."}, "results": [{"model": "with 12 outer waters", "equation": "[La(C₄H₅O₆)(H₂O)₈]²⁺ ⇌ [La(C₄H₄O₆)(H₂O)₇]⁺ + H₂O + H⁺", "known_error": "Against 183 pKa values of complexes and oxoacids that were measured, or follow from measured constants, ωB97M-V's values with 12 outer waters were 1.6 powers of ten off on average (26% of their mean size), with a mean error of −0.3. The other methods' average misses were: PBE0-D3(BJ) 2.2, r²SCAN-D4 2.6, CCSD(T) 2.1 (on 81). Between like-charged cases that differ only in the ion or the ligand, the 1548 changes were off by 55% of their measured mean size, and 90% of the 1221 of a power of ten or more had the right sign. Within one oxidation state, the 563 changes were off by 80% of their measured mean size, and 85% of the 362 of a power of ten or more had the right sign. The check of ωB97M-V, whose marks were 2 powers of ten, 50% and 85%, was missed. For the 27 with this case's charges, the mean error was −0.4, with a standard deviation of 1.6. For the 9 with this ligand, the mean error was −1.7, with a standard deviation of 3.1. Too few have this ion to give an error for those.", "scatter": "Independent searches of one solute's outer waters scatter by about 6 kJ/mol, which here is a standard deviation of about 1.4 in the value.", "pKa": {"ωB97M-V": 2.0, "PBE0-D3(BJ)": 0.4, "r²SCAN-D4": 0.0}, "agreement": "The 3 methods agree in sign, and span 2.0, or 100% of ωB97M-V's value. They share the structures and the model of the water, whose errors aren't in that spread."}, {"model": "with no outer waters", "equation": "[La(C₄H₅O₆)(H₂O)₇]²⁺ ⇌ [La(C₄H₄O₆)(H₂O)₇]⁺ + H⁺", "known_error": "Against 184 pKa values of complexes and oxoacids that were measured, or follow from measured constants, ωB97M-V's values with no outer waters were 3.7 powers of ten off on average (61% of their mean size), with a mean error of −1.6. The other methods' average misses were: PBE0-D3(BJ) 3.7, r²SCAN-D4 3.6, LC-ωPBE-D3(BJ) 3.8, CCSD(T) 4.3 (on 98). Between like-charged cases that differ only in the ion or the ligand, the 1583 changes were off by 91% of their measured mean size, and 87% of the 1256 of a power of ten or more had the right sign. Within one oxidation state, the 564 changes were off by 118% of their measured mean size, and 85% of the 363 of a power of ten or more had the right sign. The check of ωB97M-V, whose marks were 2 powers of ten, 50% and 85%, was missed. For the 27 with this case's charges, the mean error was −3.1, with a standard deviation of 2.6. For the 9 with this ligand, the mean error was −3.4, with a standard deviation of 1.5. Too few have this ion to give an error for those.", "pKa": {"ωB97M-V": -2.2, "PBE0-D3(BJ)": 1.4, "r²SCAN-D4": -0.9, "LC-ωPBE-D3(BJ)": 1.2}, "agreement": "The 4 methods differ in sign, and span 3.6, or 164% of ωB97M-V's value. They share the structures and the model of the water, whose errors aren't in that spread.", "in_another_continuum": {"ωB97M-V in C-PCM": -11.0}}], "free_energy's_parts_kJ_per_mol": {"ωB97M-V energy in a vacuum": 763.2, "ωB97M-V SMD solvation": 402.2, "the protons' cited hydration": -1112.5, "B3LYP-D4 nuclear motion, with spin and symmetry": -65.7, "total with no outer waters": -12.8, "ωB97M-V change to the model with outer waters": 24.2, "total with 12 outer waters": 11.4}, "species": [{"species": "[La(C₄H₅O₆)(H₂O)₇]²⁺", "spin": "singlet", "coordination_number": 8, "shape": "square antiprismatic", "bonds_to_the_centre": [{"donor": "carboxyl O of C₄H₅O₆", "B3LYP-D4_lengths_Å": [2.55], "ωB97M-V_bond_orders": [0.32]}, {"donor": "H₂O", "B3LYP-D4_lengths_Å": [2.616, 2.618, 2.637, 2.644, 2.647, 2.648, 2.658], "ωB97M-V_bond_orders": [0.27, 0.27, 0.26, 0.26, 0.25, 0.25, 0.25]}], "ωB97M-V_charges_e": {"La": 1.77, "C₄H₅O₆": -0.6, "H₂O, on average": 0.12}, "the_ligands'_movable_protons_are_on": {"carboxyl O": 1, "alcohol O": 2}, "most_positive_proton": {"on": "O", "ωB97M-V_charge_e": 0.429, "B3LYP-D4_bond_length_Å": 0.97}, "ωB97M-V_levels_eV": {"highest filled": -10.324, "lowest empty": 0.32}, "ωB97M-V_dipole_D": 14.88, "ωB97M-V_SMD_solvation_energy_kJ_per_mol": -984.3, "B3LYP-D4_zero_point_energy_kJ_per_mol": 717.9, "symmetry_number": 1, "searched": {"relaxations by the learned potential": 528, "constitutions ranked by DFT": 64, "forms that DFT began to relax": 18}, "other_forms": [{"form": "[La(C₄H₅O₆)(H₂O)₆]²⁺", "spin": "singlet", "shape": "dodecahedral", "donors": {"carboxyl O of C₄H₅O₆": 1, "alcohol OH of C₄H₅O₆": 1, "H₂O": 6}, "the_ligands'_movable_protons_are_on": {"alcohol O, bound to the centre": 1, "alcohol O": 1, "carboxyl O": 1}, "free_energy_above_it_with_no_outer_waters_kJ_per_mol": {"ωB97M-V": -7.2, "PBE0-D3(BJ)": -11.0, "r²SCAN-D4": -5.3, "LC-ωPBE-D3(BJ)": -15.4}}, {"form": "[La(C₄H₅O₆)(H₂O)₅]²⁺", "spin": "singlet", "shape": "square antiprismatic", "donors": {"alcohol OH of C₄H₅O₆": 2, "carboxyl O of C₄H₅O₆": 1, "H₂O": 5}, "the_ligands'_movable_protons_are_on": {"carboxyl O": 1, "alcohol O, bound to the centre": 2}, "free_energy_above_it_with_no_outer_waters_kJ_per_mol": {"ωB97M-V": -3.5, "PBE0-D3(BJ)": -0.1, "r²SCAN-D4": 6.7, "LC-ωPBE-D3(BJ)": -11.6}}], "B3LYP-D4_harmonic_wavenumbers_cm⁻¹": "35 48 58 60 68 69 72 77 82 93 95 99 107 112 115 118 125 134 147 152 160 186 195 200 207 216 223 225 233 242 244 252 256 262 266 278 301 302 314 320 334 357 367 387 396 407 430 436 444 464 501 528 550 576 586 628 640 666 699 766 826 828 872 884 968 1047 1094 1128 1198 1239 1270 1316 1326 1366 1399 1429 1457 1567 1569 1570 1591 1594 1600 1606 1622 1759 3047 3069 3272 3368 3574 3619 3630 3689 3710 3756 3757 3759 3802 3808 3810 3810 3834 3835 3839", "B3LYP-D4_atoms_Å": "La 0.000 0.000 0.000; O -1.144 3.264 -1.639; C -2.317 3.028 -1.400; O -3.047 2.325 -2.255; C -3.036 3.519 -0.137; O -2.142 4.047 0.800; C -3.933 2.423 0.483; O -4.974 2.121 -0.439; C -3.146 1.152 0.850; O -1.906 1.303 1.083; O -3.767 0.069 0.873; H -3.701 4.334 -0.468; H -4.349 2.840 1.417; O -1.971 -0.430 -1.731; O 2.631 -0.170 0.032; O 0.527 1.115 -2.344; O 0.585 -2.233 -1.230; O 0.796 2.502 0.336; O 0.744 -0.235 2.499; O -1.691 -1.746 1.041; H -3.956 2.166 -1.880; H -1.646 3.290 1.167; H -5.276 1.213 -0.250; H -2.285 0.389 -2.152; H -2.749 -0.779 -1.266; H 3.082 0.175 -0.755; H 3.080 0.248 0.785; H 0.252 0.585 -3.108; H -0.049 1.909 -2.356; H 1.492 -2.368 -1.547; H 0.010 -2.507 -1.962; H 1.696 2.672 0.018; H 0.211 3.024 -0.250; H 1.451 0.357 2.803; H 0.038 -0.150 3.160; H -2.543 -1.241 1.042; H -1.857 -2.548 0.522", "forms_compared_with_outer_waters": {"about": "Each is from its own search, and as DFT left it. Their free energies are by ωB97M-V and B3LYP-D4's vibrations, since the learned potential's were in doubt here.", "forms": [{"form": "[La(C₄H₅O₆)(H₂O)₈]²⁺", "spin": "singlet", "shape": "tricapped trigonal prismatic", "donors": {"carboxyl O of C₄H₅O₆": 1, "H₂O": 8}, "the_ligands'_movable_protons_are_on": {"carboxyl O": 1, "alcohol O": 2}, "free_energy_kJ_per_mol": 0}, {"form": "[La(C₄H₅O₆)(H₂O)₇]²⁺", "spin": "singlet", "shape": "square antiprismatic", "donors": {"carboxyl O of C₄H₅O₆": 1, "H₂O": 7}, "the_ligands'_movable_protons_are_on": {"carboxyl O": 1, "alcohol O": 2}, "free_energy_kJ_per_mol": 5}, {"form": "[La(C₄H₅O₆)(H₂O)₆]²⁺", "spin": "singlet", "shape": "square antiprismatic", "donors": {"carboxyl O of C₄H₅O₆": 1, "alcohol OH of C₄H₅O₆": 1, "H₂O": 6}, "the_ligands'_movable_protons_are_on": {"alcohol O, bound to the centre": 1, "alcohol O": 1, "carboxyl O": 1}, "free_energy_kJ_per_mol": 9}]}, "its_clusters_with_outer_waters": [{"its_form_in_this_cluster": {"form": "[La(C₄H₅O₆)(H₂O)₈]²⁺", "spin": "singlet", "shape": "tricapped trigonal prismatic", "donors": {"carboxyl O of C₄H₅O₆": 1, "H₂O": 8}, "the_ligands'_movable_protons_are_on": {"carboxyl O": 1, "alcohol O": 2}}, "hydrogen_bonds_given_to_the_outer_waters": 11, "hydrogen_bonds_taken_from_them": 6, "ωB97M-V_charge_on_them_e": 0.39, "B3LYP-D4_bonds_to_the_centre_Å": {"carboxyl O of C₄H₅O₆": [2.616], "H₂O": [2.587, 2.61, 2.619, 2.66, 2.692, 2.718, 2.739, 2.778]}, "ωB97M-V_chemical_potential_less_that_with_no_outer_waters_kJ_per_mol": -22.7}], "the_first_cluster's_B3LYP-D4_atoms_Å": "La 0.000 0.000 0.000; O -0.449 4.057 -1.373; C -1.638 4.259 -1.179; O -2.482 4.328 -2.193; C -2.244 4.436 0.218; O -1.286 4.306 1.231; C -3.429 3.462 0.431; O -4.474 3.809 -0.461; C -3.004 1.995 0.228; O -1.894 1.649 0.732; O -3.782 1.271 -0.432; H -2.648 5.461 0.257; H -3.753 3.580 1.480; O -2.163 -0.647 -1.406; O 2.580 0.264 -0.295; O 0.059 1.361 -2.237; O 0.409 -1.738 -2.014; O 1.001 2.483 0.471; O 0.273 0.261 2.559; O -1.708 -1.794 1.257; H -3.415 4.343 -1.858; H -1.133 3.346 1.356; H -4.853 2.962 -0.773; H -2.036 -0.580 -2.373; H -2.857 0.006 -1.147; H 3.002 0.974 -0.830; H 3.157 -0.525 -0.353; H 0.864 1.169 -2.773; H 0.004 2.329 -2.154; H 1.328 -1.836 -2.359; H -0.144 -1.510 -2.800; H 1.941 2.550 0.249; H 0.563 3.150 -0.096; H 0.584 1.113 2.940; H 0.688 -0.469 3.069; H -2.613 -1.516 1.046; H -1.532 -2.570 0.673; O 1.313 -2.235 0.886; H 1.330 -2.279 1.872; H 0.732 -2.968 0.590; O 3.719 -2.257 -0.350; H 4.470 -2.573 0.172; H 2.901 -2.423 0.184; O 2.399 4.797 -1.410; H 2.079 5.067 -0.516; H 1.572 4.662 -1.901; O 2.991 -1.834 -2.932; H 3.249 -2.514 -3.572; H 3.420 -2.076 -2.078; O 3.613 2.375 -1.774; H 3.207 3.265 -1.602; H 4.572 2.514 -1.758; O -1.454 -2.773 3.833; H -1.626 -2.450 2.916; H -1.706 -3.709 3.824; O 1.153 -2.117 3.610; H 0.257 -2.475 3.842; H 1.763 -2.391 4.311; O 1.223 5.664 0.980; H 1.687 5.435 1.800; H 0.360 5.200 1.048; O -0.642 -3.676 -0.419; H -0.313 -3.122 -1.169; H -0.811 -4.563 -0.767; O 0.986 2.841 3.207; H 1.896 2.975 3.512; H 1.033 2.901 2.225; O 2.361 0.793 -3.667; H 2.643 -0.114 -3.413; H 2.901 1.404 -3.116; O -1.258 -0.946 -4.049; H -0.728 -0.355 -4.644; H -1.635 -1.631 -4.620; O 0.370 0.617 -5.591; H 1.118 0.790 -4.975; H 0.007 1.491 -5.801"}, {"species": "[La(C₄H₄O₆)(H₂O)₇]⁺", "spin": "singlet", "coordination_number": 9, "shape": "capped square antiprismatic", "bonds_to_the_centre": [{"donor": "carboxyl O of C₄H₄O₆", "B3LYP-D4_lengths_Å": [2.561, 2.614], "ωB97M-V_bond_orders": [0.33, 0.28]}, {"donor": "H₂O", "B3LYP-D4_lengths_Å": [2.658, 2.66, 2.672, 2.672, 2.676, 2.689, 2.694], "ωB97M-V_bond_orders": [0.24, 0.25, 0.24, 0.24, 0.23, 0.23, 0.22]}], "ωB97M-V_charges_e": {"La": 1.67, "C₄H₄O₆": -1.44, "H₂O, on average": 0.11}, "the_ligands'_movable_protons_are_on": {"alcohol O": 2}, "most_positive_proton": {"on": "O", "ωB97M-V_charge_e": 0.425, "B3LYP-D4_bond_length_Å": 0.97}, "ωB97M-V_levels_eV": {"highest filled": -9.682, "lowest empty": 0.323}, "ωB97M-V_dipole_D": 33.31, "ωB97M-V_SMD_solvation_energy_kJ_per_mol": -582.1, "B3LYP-D4_zero_point_energy_kJ_per_mol": 676.7, "symmetry_number": 1, "searched": {"relaxations by the learned potential": 1056, "constitutions ranked by DFT": 128, "forms that DFT began to relax": 24}, "other_forms": [{"form": "[La(C₄H₄O₆)(H₂O)₆]⁺", "spin": "singlet", "shape": "dodecahedral", "donors": {"carboxyl O of C₄H₄O₆": 2, "H₂O": 6}, "the_ligands'_movable_protons_are_on": {"alcohol O": 2}, "free_energy_above_it_with_no_outer_waters_kJ_per_mol": {"ωB97M-V": -5.5, "PBE0-D3(BJ)": -9.5, "r²SCAN-D4": -2.8, "LC-ωPBE-D3(BJ)": -11.3}}, {"form": "[La(C₄H₄O₆)(H₂O)₆]⁺", "spin": "singlet", "shape": "tricapped trigonal prismatic", "donors": {"carboxyl O of C₄H₄O₆": 1, "alcohol OH of C₄H₄O₆": 2, "H₂O": 6}, "the_ligands'_movable_protons_are_on": {"alcohol O, bound to the centre": 2}, "free_energy_above_it_with_no_outer_waters_kJ_per_mol": {"ωB97M-V": -0.7, "PBE0-D3(BJ)": -1.9, "r²SCAN-D4": 3.7, "LC-ωPBE-D3(BJ)": -8.6}}], "B3LYP-D4_harmonic_wavenumbers_cm⁻¹": "17i 22 40 46 53 60 68 74 77 83 85 93 100 108 112 118 119 134 136 141 142 152 184 192 200 203 204 210 215 221 223 233 236 247 253 266 268 274 286 294 310 328 329 333 370 376 376 378 405 406 420 457 466 505 522 565 698 721 752 801 812 828 943 956 1038 1090 1093 1213 1222 1252 1334 1368 1373 1450 1468 1561 1565 1566 1568 1573 1581 1587 1595 1612 3089 3102 3322 3344 3686 3704 3712 3744 3761 3761 3762 3810 3812 3819 3830 3840 3840 3841", "B3LYP-D4_atoms_Å": "La 0.000 0.000 0.000; O 2.469 0.020 -0.857; C 3.191 -1.011 -1.004; O 2.980 -1.936 -1.826; C 4.391 -1.172 -0.060; O 5.374 -2.017 -0.628; C 3.955 -1.730 1.330; O 5.051 -1.689 2.225; C 2.752 -0.959 1.891; O 1.600 -1.318 1.503; O 2.992 0.005 2.658; H 4.844 -0.183 0.107; H 3.671 -2.784 1.193; O 0.271 -2.031 -1.741; O 1.049 1.696 1.760; O -2.412 -0.179 -1.101; O -1.223 -2.263 0.737; O 0.323 0.957 -2.497; O -0.957 2.480 -0.271; O -1.673 0.381 2.049; H 4.899 -2.643 -1.205; H 5.025 -0.819 2.662; H -0.163 -1.843 -2.587; H 1.242 -2.060 -1.941; H 1.477 2.469 1.361; H 1.773 1.194 2.212; H -2.650 -1.065 -1.416; H -2.590 0.411 -1.851; H -1.119 -2.851 -0.030; H -2.179 -2.207 0.889; H 1.287 0.829 -2.540; H 0.188 1.912 -2.600; H -1.576 2.611 -1.006; H -1.424 2.810 0.513; H -2.618 0.303 1.844; H -1.578 1.246 2.477", "forms_compared_with_outer_waters": {"about": "Each is from its own search, and as DFT left it. Their free energies are by ωB97M-V and the learned potential's vibrations, and are unsure by about 10 kJ/mol. ", "forms": [{"form": "[La(C₄H₄O₆)(H₂O)₇]⁺", "spin": "singlet", "shape": "capped square antiprismatic", "donors": {"carboxyl O of C₄H₄O₆": 2, "H₂O": 7}, "the_ligands'_movable_protons_are_on": {"alcohol O": 2}, "free_energy_kJ_per_mol": 0}, {"form": "[La(C₄H₄O₆)(H₂O)₆]⁺", "spin": "singlet", "shape": "square antiprismatic", "donors": {"carboxyl O of C₄H₄O₆": 2, "H₂O": 6}, "the_ligands'_movable_protons_are_on": {"alcohol O": 2}, "free_energy_kJ_per_mol": 10}]}, "its_clusters_with_outer_waters": [{"hydrogen_bonds_given_to_the_outer_waters": 11, "hydrogen_bonds_taken_from_them": 6, "ωB97M-V_charge_on_them_e": 0.33, "B3LYP-D4_bonds_to_the_centre_Å": {"carboxyl O of C₄H₄O₆": [2.57, 2.631], "H₂O": [2.661, 2.666, 2.667, 2.669, 2.675, 2.711, 2.721]}, "ωB97M-V_chemical_potential_less_that_with_no_outer_waters_kJ_per_mol": -5.6}], "the_first_cluster's_B3LYP-D4_atoms_Å": "La 0.000 0.000 0.000; O 2.584 0.172 -0.462; C 3.390 -0.779 -0.636; O 3.384 -1.571 -1.621; C 4.445 -1.031 0.449; O 5.491 -1.847 -0.040; C 3.822 -1.675 1.724; O 4.790 -1.726 2.757; C 2.577 -0.897 2.170; O 1.460 -1.261 1.699; O 2.761 0.082 2.935; H 4.867 -0.058 0.747; H 3.540 -2.709 1.482; O 0.637 -2.014 -1.714; O 1.018 1.803 1.750; O -2.381 -0.193 -1.173; O -1.226 -2.261 0.714; O 0.338 0.973 -2.468; O -1.080 2.423 -0.268; O -1.604 0.142 2.125; H 5.123 -2.325 -0.807; H 4.774 -0.862 3.204; H 0.270 -1.758 -2.595; H 1.615 -1.972 -1.806; H 1.430 2.531 1.244; H 1.728 1.323 2.244; H -2.600 -1.017 -1.672; H -2.507 0.557 -1.800; H -1.288 -3.003 0.072; H -2.120 -2.132 1.063; H 1.149 0.618 -2.909; H 0.393 1.947 -2.616; H -1.577 2.466 -1.117; H -1.734 2.698 0.423; H -2.525 0.260 1.816; H -1.439 0.909 2.714; O -1.068 -4.070 -1.341; H -0.260 -3.539 -1.545; H -0.806 -5.002 -1.336; O -2.740 2.194 -2.439; H -2.714 2.473 -3.365; H -3.630 2.447 -2.076; O -5.035 2.671 -1.098; H -4.906 3.538 -0.648; H -4.825 2.006 -0.409; O -2.823 -2.441 -2.656; H -2.329 -3.187 -2.243; H -3.699 -2.781 -2.892; O -2.934 3.129 1.612; H -3.444 2.301 1.509; H -2.368 3.009 2.406; O 0.816 3.653 -2.915; H 1.033 3.897 -1.986; H 0.044 4.194 -3.139; O -0.702 -1.169 -3.985; H -0.643 -0.278 -3.585; H -1.551 -1.545 -3.669; O 2.554 -0.020 -3.766; H 2.884 -0.644 -3.078; H 2.260 -0.584 -4.497; O -4.074 0.665 0.767; H -4.780 0.041 0.991; H -3.551 0.247 0.034; O -0.971 2.519 3.439; H -0.137 2.397 2.919; H -0.713 2.614 4.368; O -4.473 5.004 0.343; H -3.909 5.615 -0.155; H -3.852 4.471 0.892; O 1.182 3.895 -0.163; H 0.288 3.464 -0.169; H 1.046 4.773 0.223"}], "run_times": ["a search by a learned potential (OrbMol-v2, with a cheap continuum), with single points and forces by B3LYP-D4 in C-PCM water in PySCF, 3 runs (39 to 40 atoms): 1,546 to 2,148 s each on 16 vCPUs (AMD EPYC).", "relaxation of the likeliest forms by B3LYP-D4 in C-PCM water, in PySCF, 7 runs (33 to 40 atoms): 264 to 6,175 s each on 16 vCPUs (AMD EPYC).", "a search by a learned potential (OrbMol-v2, with a cheap continuum and a closed-shell stand-in for the centre), with single points and forces by B3LYP-D4 in C-PCM water in PySCF, 3 runs (39 to 40 atoms): 1,096 to 2,338 s each on 16 vCPUs (AMD EPYC, Intel Xeon).", "a search by a learned potential (OrbMol-v2, with a cheap continuum), with single points by B3LYP-D4 in C-PCM water in PySCF (3 atoms): 18 s on 8 vCPUs (AMD EPYC).", "relaxation of the likeliest forms by B3LYP-D4 in C-PCM water, in PySCF (3 atoms): 17 s on 4 vCPUs (AMD EPYC).", "vibrations by B3LYP-D4 in C-PCM water, in PySCF (3 atoms): 5 s on 4 vCPUs (AMD EPYC).", "def2-TZVPD single points in PySCF, in four functionals in SMD water, and in ωB97M-V also in C-PCM and a vacuum (3 atoms): 11 s on 4 vCPUs (AMD EPYC).", "def2-TZVPD single points in PySCF, in four functionals in SMD water, and in ωB97M-V also in C-PCM and a vacuum, 7 runs (36 to 40 atoms): 790 to 1,342 s each on 16 vCPUs (AMD EPYC).", "def2-TZVPD single points in PySCF, in four functionals in SMD water, and in ωB97M-V also in C-PCM and a vacuum, 9 runs (27 to 34 atoms): 723 to 1,574 s each on 8 vCPUs (AMD EPYC, Intel Xeon).", "vibrations by B3LYP-D4 in C-PCM water, in PySCF, 6 runs (31 to 37 atoms): 1,266 to 2,047 s each on 32 vCPUs (AMD EPYC, Intel Xeon).", "a search for forms with more bound waters by a learned potential (OrbMol-v2, with a cheap continuum), with single points by B3LYP-D4 in C-PCM water in PySCF (40 atoms): 171 s on 16 vCPUs (AMD EPYC).", "a search of outer waters by a learned potential (OrbMol-v2, with a cheap continuum), 5 runs (69 to 76 atoms): 1,170 to 2,017 s each on 32 vCPUs (AMD EPYC, Intel Xeon).", "relaxation with outer waters by B3LYP-D4 in C-PCM water, in PySCF, 10 runs (69 to 76 atoms): 1,003 to 7,973 s each on 32 vCPUs (AMD EPYC, Intel Xeon).", "a search of outer waters by a learned potential (OrbMol-v2, with a cheap continuum), with a closed-shell stand-in for the centre, 5 runs (69 to 76 atoms): 1,186 to 3,149 s each on 32 vCPUs (AMD EPYC, Intel Xeon).", "def2-TZVPD single points in PySCF, in three functionals in SMD water, 5 runs (69 to 76 atoms): 1,136 to 1,827 s each on 60 vCPUs (AMD EPYC, Intel Xeon).", "vibrations with outer waters by B3LYP-D4 in C-PCM water, in PySCF, 23 runs (70 to 76 atoms): 2,837 to 9,232 s each on 32 vCPUs (AMD EPYC, Intel Xeon)."]}